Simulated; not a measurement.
{"formula": "Ba3SrMg4F16", "space_group": "Cm", "property": "lattice thermal conductivity", "of": {"temperature_K": 300}, "method": {"name": "the phonons' Boltzmann equation with three-phonon, four-phonon and isotope scattering, and wave-like tunnelling between branches, on forces from r²SCAN", "program": "The DFT code, phono3py 4.13 and FourPhonon 1.3, with our own scripts for the force constants", "known_error": "In our test of r²SCAN near 300 K on 7 crystals with such strongly damped phonons, it was typically a factor of 1.4 from the measured value, and mostly too low."}, "notes": ["Ba and Sr are ordered here on sites with like surroundings, over which a real sample may mix them at random. The conductivity is the ordered model's. Scattering by disorder is left out, so the disordered alloy's may be several times lower, above all where it mixes unlike masses.", "The conductivity is a mean over directions, for the perfect lattice as it is at 0 K, whether or not that survives to this temperature.", "The force constants were fitted to the forces in 142 randomly displaced supercells, with Born charges found by perturbation theory with r²SCAN.", "The strongest bonds set the cubic forces' share, which says little of a loosely held atom.", "The carriers' medians are weighted by the heat that each mode carries, and that of the free path needn't be the product of the other two. These medians follow whichever modes still carry the heat, so more scattering can raise them.", "Branches are counted from the lowest at each wavevector.", "The phonons' mesh has 198 wavevectors, and a listed mode's share of the heat is that of all its equivalent wavevectors together. The modes nearest Γ also stand for the longer waves that the mesh misses, so their shares, and those of the lowest frequencies, depend on the mesh. The four-phonon rates are sampled at random, so the lifetime and share of a mode that is scattered mostly that way can be far off.", "Tunnelling between branches is in the conductivity, and is left out of the shares of the heat and of the medians.", "An element's sites are numbered in the order in which the structure lists them.", "Wavevectors q are in the reciprocal axes of the conventional cell.", "The remaining notes are on the crystal's structure and ground state.", "The gap of a halide in r²SCAN is typically 25 to 35% too narrow, by our tests."], "caution": "Some of these results are doubtful; see the notes after them.", "structure": {"cell": {"a": 18.437, "b": 4.078, "c": 11.54, "beta": 128.23}, "sites": [["Ba", "2a", 0, 0, 0], ["Ba", "2a", 0.0045, 0, 0.5017], ["Ba", "2a", 0.2978, 0, 0.0508], ["Sr", "2a", 0.3107, 0, 0.5657], ["Mg", "2a", 0.5651, 0, 0.7959], ["Mg", "2a", 0.5645, 0, 0.2948], ["Mg", "2a", 0.7357, 0, 0.2246], ["Mg", "2a", 0.7368, 0, 0.7118], ["F", "2a", 0.0662, 0, 0.2939], ["F", "2a", 0.0724, 0, 0.7984], ["F", "2a", 0.2303, 0, 0.212], ["F", "2a", 0.2334, 0, 0.6995], ["F", "2a", 0.4524, 0, 0.5863], ["F", "2a", 0.4513, 0, 0.0855], ["F", "2a", 0.4791, 0, 0.8396], ["F", "2a", 0.482, 0, 0.3459], ["F", "2a", 0.6193, 0, 0.1908], ["F", "2a", 0.6258, 0, 0.6991], ["F", "2a", 0.6745, 0, 0.0031], ["F", "2a", 0.676, 0, 0.4977], ["F", "2a", 0.8095, 0, 0.4383], ["F", "2a", 0.8153, 0, 0.9257], ["F", "2a", 0.846, 0, 0.2355], ["F", "2a", 0.8474, 0, 0.7217]], "relaxed_in": "r²SCAN", "starting_structure": "a calculated one from the Materials Project"}, "values": {"conductivity_W_per_m_K": 1.3, "conductivity_by_axis_W_per_m_K": {"a": 1.1, "b": 1.4, "c": 1.3}, "principal_conductivities_W_per_m_K": [1.0, 1.3, 1.4], "isotopically_pure_conductivity_W_per_m_K": 1.3, "conductivity_in_100_nm_grains_W_per_m_K": 1.1, "conductivity_by_axis_within_one_100_nm_grain_W_per_m_K": {"a": 0.97, "b": 1.4, "c": 1.2}, "frequency_below_which_heat_is_carried_in_100_nm_grains_cm-1": {"50%": 51, "90%": 323}, "percent_of_heat_by_the_lowest_three_branches_in_100_nm_grains": 54, "lattice_thermal_diffusivity_mm2_per_s": 0.5, "isochoric_heat_capacity_MJ_per_m3_K": 2.52, "heat_carriers": {"median_free_path_nm": 8.9, "median_speed_km_per_s": 2.4, "median_lifetime_ps": 3.1, "percent_of_heat_capacity_that_carries_half_the_heat": 0.29}, "frequency_below_which_heat_is_carried_cm-1": {"50%": 40, "90%": 298}, "percent_of_heat_by_frequency_cm-1": {"0 to 50": 58, "50 to 100": 13, "100 to 150": 5, "150 to 200": 5, "200 to 250": 5, "250 to 300": 5, "300 to 350": 3, "350 to 400": 3, "over 400": 3}, "percent_of_heat_by_branch": {"1": 8, "2": 43, "3": 11, "4": 1, "5": 2, "6": 1, "7 to 72": 33}, "modes_that_carry_the_most_heat": [{"branch": 2, "at": "q = (1/3, 0, −1/3)", "equivalent_wavevectors": 2, "frequency_cm-1": 34, "speed_km_per_s": 3.4, "lifetime_ps": 20, "percent_of_heat": 9.9}, {"branch": 2, "at": "q = (1/3, 0, 0)", "equivalent_wavevectors": 2, "frequency_cm-1": 21, "speed_km_per_s": 2.6, "lifetime_ps": 41, "percent_of_heat": 9.3}, {"branch": 2, "at": "q = (0, 1/11, 0)", "equivalent_wavevectors": 2, "frequency_cm-1": 26, "speed_km_per_s": 3.4, "lifetime_ps": 18, "percent_of_heat": 6.4}, {"branch": 2, "at": "q = (0, 0, 1/3)", "equivalent_wavevectors": 2, "frequency_cm-1": 40, "speed_km_per_s": 3.1, "lifetime_ps": 13, "percent_of_heat": 4.1}, {"branch": 2, "at": "q = (1/3, 1/11, 0)", "equivalent_wavevectors": 4, "frequency_cm-1": 33, "speed_km_per_s": 3.1, "lifetime_ps": 6.1, "percent_of_heat": 3.3}, {"branch": 2, "at": "q = (2/3, 0, −1/3)", "equivalent_wavevectors": 2, "frequency_cm-1": 38, "speed_km_per_s": 3.0, "lifetime_ps": 11, "percent_of_heat": 3.1}, {"branch": 2, "at": "q = (1/3, 1/11, −1/3)", "equivalent_wavevectors": 4, "frequency_cm-1": 31, "speed_km_per_s": 2.4, "lifetime_ps": 7.1, "percent_of_heat": 2.8}, {"branch": 3, "at": "q = (1/3, 0, 0)", "equivalent_wavevectors": 2, "frequency_cm-1": 33, "speed_km_per_s": 4.1, "lifetime_ps": 3.5, "percent_of_heat": 1.9}], "heat_capacity_weighted_anharmonic_linewidth_percent_of_frequency": 8.0, "cubic_forces_at_classical_thermal_displacements_percent_of_harmonic": 19, "four_phonon_percent_of_heat_carrying_phonons_scattering": 20, "tunnelling_percent_of_conductivity": 50}, "ground_state": {"method": "r²SCAN", "program": "dft", "energy_above_hull_meV_per_atom": 14, "magnetic_order": "none"}, "notes_on_the_results": {"notes": ["The direction of the lowest principal value lies 2° from the normal to b and c.", "The conductivity would be 18% higher without four-phonon scattering, and unchanged in the relaxation-time approximation.", "Our own correction for the longest sound waves, which phono3py's mesh samples poorly, gives 10% of the conductivity.", "The grains' walls are taken to scatter every phonon. The conductivity in grains includes 0.62 W/(m K) of tunnelling, which was calculated again with the walls' scattering added to the modes' widths. The values by axis within one grain include tunnelling.", "Tunnelling isn't calculated again for the mean values without four-phonon scattering and with one isotope of each element, but is held at 0.62 W/(m K).", "By the fitted force constants, the lowest optical mode at Γ is 45 cm⁻¹, with 65% of its kinetic energy on Ba (50% on Ba2 and 12% on Ba3) and 31% on F; and the lowest mode of the waves that double the cell, at q = (1/2, 1/2, 0), is 15 cm⁻¹, moving the atoms mostly along a, with 73% of its kinetic energy on Ba (55% on Ba2 and 15% on Ba1) and 26% on F. Under 40 cm⁻¹ the fit can be off by tens of cm⁻¹, and can hide a weak instability. A mode can be low because its atoms are heavy, so these shares needn't show which atom is held most loosely.", "At 300 K its phonons are strongly damped. Heat then also shifts their frequencies, which is left out, and can change the value by a third or more.", "In its harmonic spectrum, by frozen waves, a mode at Γ or on the zone's boundary is too soft, beside the calculation's noise, to be sure of its frequency or that it's real."]}, "run_times": {"this_property": ["Drawing of randomly displaced supercells: 5 s on 4 vCPUs (AMD EPYC).", "r²SCAN single point, 115 runs: from 14 s (72 atoms, 4 k-points) to 2.8 min (120 atoms, 2×2×2 k-mesh) on 4 vCPUs, summing to 85 min.", "r²SCAN single point, 31 runs: from 9 s (96 atoms, 4 k-points) to 29 s (120 atoms, 6 k-points) on 16 vCPUs, summing to 8.7 min.", "r²SCAN DFPT permittivity and Born charges with their ground state (24 atoms, 24 k-points, further k-points of its own for the field's response): 35 s on 16 vCPUs (Intel Xeon).", "phono3py and FourPhonon, phonon Boltzmann transport with three-phonon scattering and randomly sampled four-phonon processes, after a fit of force constants to given forces (24 atoms, 198 three-phonon q-points): 19 min on 16 vCPUs (Intel Xeon).", "Together these used 13 vCPU-hours."]}}